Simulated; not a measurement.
{"formula": "ZrV2O7", "space_group": "Pa-3", "property": "thermal expansion", "method": {"name": "the quasi-harmonic approximation to first order (Grüneisen's relation), by finite displacements in r²SCAN", "program": "The DFT code for the forces and stresses, with our own scripts for the phonons and their sums", "known_error": "In our test of r²SCAN on 31 insulators without moments, mostly simple and all bonded in three dimensions, which left out unsettled results, the mean coefficient near 300 K was typically 9% from the measured one, and nine in ten were within 20%."}, "notes": ["The remaining notes are on the crystal's structure and ground state.", "In our tests on thirteen oxides of pentavalent V, the gap in r²SCAN was from 13% narrower than the measured one to 30% wider, and more often wider."], "caution": "Some of these results are doubtful; see the notes after them.", "values": {"mean_linear_expansion_at_300_K_1e-6_per_K": null}, "structure": {"cell": {"a": 8.914}, "sites": [["Zr", "4a", 0, 0, 0], ["V", "8c", 0.3858, 0.3858, 0.3858], ["O", "4b", 0.5, 0.5, 0.5], ["O", "24d", 0.0636, 0.7051, 0.4082]], "relaxed_in": "r²SCAN", "starting_structure": "a calculated one from the Materials Project"}, "ground_state": {"method": "r²SCAN", "program": "dft", "energy_above_hull_meV_per_atom": 0, "magnetic_order": "none"}, "notes_on_the_results": {"notes": ["The expansion isn't settled, since at the wavevectors that were sampled some modes change so steeply with strain that by 300 K the terms which this first-order theory leaves out are large. The mode most at fault lies at 22 cm⁻¹, with 78% of its kinetic energy on O, and has a Grüneisen parameter of −113.1. Taken at face value it gives a mean linear coefficient of −46.8 × 10⁻⁶/K. The numbers that follow may be far off, and aren't counted as results. The phonons are frozen waves at one special wavevector, in a supercell of 80 atoms, with the crystal pulled and pushed by up to 0.8%. The wavevectors were chosen by the learned potential PET-OMAD, which gives −17.8 × 10⁻⁶/K for the mean coefficient, on a structure that the potential relaxed and DFT didn't.", "At 300 K the mean linear coefficient is −46.8 × 10⁻⁶/K. The mean coefficient is −47.2 at 100 K and −47.3 at 200 K. By 400 K its mean length has changed by over 1.7%, beyond which this first-order theory isn't trusted. At face value, and if the crystal stays solid, it gives −46.3 at 400 K, −45.9 at 500 K, −45.6 at 700 K, −45.3 at 1000 K, −45.2 at 1300 K and an average of −45.8 from 300 to 1000 K, which isn't counted as a result. The modes and the stiffness are kept as at 0 K, so above 300 K a real crystal's coefficient usually rises further than these do.", "At 300 K the coefficient is the mean Grüneisen parameter, −6.37, times the heat capacity, 1.73 J/(K cm³), over three times the bulk modulus, 78.4 GPa by Reuss's bound, all at the volume that zero-point motion gives at 0 K. The first two multiply to the thermal pressure coefficient, by which the pressure rises at fixed volume: −10.99 MPa/K. The full quasi-harmonic approximation, which lets the crystal soften as it swells, runs away by 300 K. Here the full approximation takes each frequency as a straight line in the strain. In our test on seven cubic crystals, a fifth to a third of its rise over the first-order value came from that simplification.", "The lowest third of the modes, at 127 cm⁻¹ on average and with 71% of their kinetic energy on O, have a Grüneisen parameter of −15.35, and add −48.9 × 10⁻⁶/K to the mean coefficient. For the middle third (293 cm⁻¹, 70% on O) those are 0.38 and 1.1, and for the highest (745 cm⁻¹, 69% on O) 0.79 and 1.1. Each parameter may be off by 0.4 or more.", "Modes with a negative Grüneisen parameter, which stiffen as the crystal swells, take 49.5 × 10⁻⁶/K from the mean coefficient, which is more than the rest adds. They lie at 35 cm⁻¹ on average, with 77% of their kinetic energy on O.", "Zero-point motion changes the static crystal's volume by +0.20%, and warming to 300 K by a further −3.93%, which makes 17.05 Å³ per atom. That takes the bulk modulus from the static crystal's 77.6 GPa to 62.9. The heat capacity at 300 K is 18.4 J/(K·mol of atoms) at constant volume, and 23.4 at constant pressure.", "The calculated modes' frequencies follow, in cm⁻¹ at the volume of 0 K, with each one's Grüneisen parameter under an even pressure in brackets. At R: 4 × 19 (−125), 4 × 68 (−4.78), 4 × 73 (−2.59), 4 × 89 (−4.84), 4 × 105 (−4.79), 4 × 130 (−4.29), 4 × 171 (−1.17), 4 × 193 (0.53), 4 × 210 (−0.54), 4 × 216 (−0.46), 4 × 219 (−0.65), 4 × 240 (0.36), 4 × 240 (0.72), 4 × 241 (0.74), 4 × 282 (0.79), 4 × 302 (−0.59), 4 × 321 (−0.44), 4 × 359 (1.27), 4 × 360 (1.11), 4 × 360 (0.60), 4 × 370 (0.76), 4 × 404 (0.57), 4 × 513 (0.52), 4 × 743 (1.14), 4 × 797 (0.93), 4 × 801 (1.12), 4 × 802 (1.07), 4 × 978 (0.89), 4 × 997 (0.54), 4 × 1044 (0.75).", "In DFT the crystal has no imaginary mode at the wavevectors that were calculated for these numbers, near the volume that zero-point motion gives it. It is stable throughout the zone in the learned potential PET-OMAD, on a structure that the potential relaxed and DFT didn't. But in the learned potential PET-MAD, which relaxes the structure in place of DFT, the crystal has an imaginary mode of 30i cm⁻¹ at rest or under a slight strain. None of the distortions that DFT tried, frozen in with nothing relaxed, lowers its energy noticeably. If it has a very soft mode after all, so few wavevectors miss what that adds. Left out are defects, melting and other changes of phase, and any anharmonicity beyond the modes' shift with strain.", "In its harmonic spectrum, by frozen waves, a mode at Γ or on the zone's boundary is too soft, beside the calculation's noise, to be sure of its frequency or that it's real."]}, "run_times": {"this_property": ["The learned potential PET-OMAD, relaxation, and quasi-harmonic phonons in supercells (40-atom unit cell): 1.9 min on 16 vCPUs (AMD EPYC).", "The learned potential PET-MAD, relaxation, and quasi-harmonic phonons in supercells (40-atom unit cell): 2.4 min on 16 vCPUs (Intel Xeon).", "The learned potential PET-OMat, relaxation, and quasi-harmonic phonons in supercells (40-atom unit cell): 2.0 min on 16 vCPUs (AMD EPYC).", "The learned potential PET-MAD, search for soft phonons and shears in small supercells, with nothing relaxed (40-atom unit cell, 4 irreducible q-points): 75 s on 4 vCPUs (AMD EPYC).", "The learned potential PET-OMat, search for soft phonons and shears in small supercells, with nothing relaxed (40-atom unit cell, 4 irreducible q-points): 79 s on 4 vCPUs (AMD EPYC).", "r²SCAN single point, 15 runs: from 18 s (40 atoms, 32 k-points) to 31 s (80 atoms, 2×2×2 k-mesh) on 4 vCPUs, summing to 5.9 min.", "r²SCAN single point, 19 runs: from 17 s (40 atoms, 54 k-points) to 2.4 min (80 atoms, 3×3×3 k-mesh) on 16 vCPUs (AMD EPYC), summing to 20 min.", "Together these used 7.6 vCPU-hours."]}}